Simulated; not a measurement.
{"material": "amorphous SiO₂/largely crystalline HfO₂ with an oxide layer of 50% B and 50% In", "family": "dipole layers between amorphous silica and largely crystalline hafnia", "design": {"dopant": "B", "codopant": "In", "share": 50}, "added_cations_1e14_per_cm2": {"B": 3.63, "In": 3.63}, "method": "Learned potentials made this structure. NEP89 quenched the two films, and PET-MAD relaxed them, and then, with every mass set to 25 u, melted the middle of the stack at 5000 K, held it at 3200 K for 4.5 ps, cooled it to 1400 K in 9 ps and then to 100 K, and relaxed it. r²SCAN at 500 eV (PAW, Γ point, dipole correction) then relaxed it for up to 12 steps, towards 0.12 eV/Å. Atoms tagged 0 stayed where the potentials put them, and those tagged 2 moved as one body. The undoped stacks' and crystalline oxides' values were calculated beforehand in the DFT code, with the same PAW files. A threshold shift is the vacuum step of a blank, which is the same stack with a layer of HfO₂, less this stack's.", "check_against_measurements": "This method missed its check: for six elements, differences between mean shifts were 0.32 V off, where 0.25 was allowed and predicting no change gives 0.44. That supports a large change's direction, and not its size. The other quantities are unchecked. No measured shift was compared for B. No measured shift was compared for In.", "limits": "There is no silicon channel, gate metal or fixed charge, and the layer was put at the interface by hand. The potentials have no explicit long-range electrostatics. PET-MAD's energies favour large dipoles more than r²SCAN's do, so it probably exaggerates differences between layers. The slab's free faces can set its gap. The melt's height is fixed by an assumed volume for each oxide, which the added thickness mostly repeats.", "note": "This is one small glass. Its step scatters from glass to glass by 0.6 to 1.2 V, depending on the layer, so only the mean of many is a prediction. A state's shares are as the DFT code divides it among the atoms, and another division would give other shares.", "zero_of_the_shifts": "The blank only adds HfO₂ to HfO₂, which should shift nothing, yet its vacuum step lies 0.26 ± 0.05 V from that of the stack with no layer, for an unknown cause. So the zero of these shifts is unsure by about that much, and those from the blank were mostly more negative than the measured ones. This layer's mean shift is negative from the blank and positive from the stack with no layer, so the calculation doesn't show which way it moves a threshold.", "threshold_shift_of_all_cells_V": {"mean": -0.071, "standard_error": 0.074, "cells": 126, "mean_from_the_stack_with_no_layer": 0.189}, "r2SCAN": {"vacuum_step_hafnia_less_silica_eV": -1.449, "slab_gap_eV": 3.753, "highest_filled_state_shares": {"O": 0.96, "Si": 0.0, "Hf": 0.04, "B": 0.0, "In": 0.0}, "lowest_empty_state_shares": {"O": 0.53, "Si": 0.02, "Hf": 0.16, "B": 0.02, "In": 0.28}, "threshold_shift_V": 0.159, "largest_force_left_eV_per_angstrom": 0.114, "dopants": {"B": {"effective_coordination_number": 2.97, "oxygen_bond_angstrom": 1.375, "share_of_its_oxygens_on_Si": 0.33, "share_of_its_oxygens_on_Hf": 0.67}, "In": {"effective_coordination_number": 4.7, "oxygen_bond_angstrom": 2.128, "share_of_its_oxygens_on_Si": 0.16, "share_of_its_oxygens_on_Hf": 0.89}}, "Si_O_Si_bridges": 42, "oxygens_on_one_Si": 12, "O_O_bonds": 0}, "structure_from_the_learned_potentials": {"cell_angstrom": [10.5, 10.5, 29.0], "elements": "O Si O Si O O O Si Si Si Si O O O O O O O Si O O O O O O O O Si Si O O O Si Si Si Si O O O O O Si O Si Si O O Si O O O Si Si Si O O Si O O O O O O O O O O Si Si O O Si O O O Hf Hf O O O O Hf Hf O O Hf O O O Hf Hf O Hf O O O O O O Hf Hf Hf O Hf Hf O O O O O O O O O Hf Hf Hf O O O O Hf Hf O O O Hf O O Hf O Hf Hf O Hf O O O O Hf O O O O O O O B In B In O O O In B O O B O In O O O", "tags": "00011100100010000111001100100010110000110000111000011111110011111011111012211122112222122111112111222211121111111112222122222211112121212212222211111111111111111111", "positions_angstrom": [[5.39, 8.342, 5.914], [2.246, 3.444, 5.998], [2.34, 6.485, 7.982], [2.564, 9.354, 11.213], [8.973, 5.264, 10.658], [6.202, 9.097, 13.126], [1.194, 2.421, 5.281], [0.856, 8.887, 6.497], [8.947, 4.068, 9.567], [4.861, 2.137, 6.613], [2.404, 6.354, 6.353], [0.125, 1.775, 7.606], [9.851, 7.307, 12.07], [1.341, 10.381, 6.059], [5.27, 7.155, 8.23], [6.27, 3.005, 6.625], [5.158, 4.375, 8.473], [3.165, 3.06, 10.218], [10.124, 8.888, 11.941], [4.827, 6.862, 12.762], [3.773, 2.955, 5.706], [7.704, 4.504, 8.509], [9.334, 1.164, 12.358], [1.797, 1.959, 12.337], [3.962, 6.274, 5.985], [1.108, 8.76, 8.094], [2.531, 8.156, 10.124], [6.443, 4.4, 7.478], [5.823, 9.786, 6.528], [7.312, 9.922, 5.939], [7.565, 0.297, 10.448], [1.628, 7.661, 5.758], [4.287, 4.171, 14.245], [5.461, 2.363, 12.24], [0.986, 2.712, 8.586], [5.941, 8.342, 9.086], [6.418, 5.698, 6.486], [5.719, 9.681, 8.157], [9.411, 9.244, 13.424], [0.579, 7.678, 14.958], [4.353, 1.982, 8.164], [0.433, 1.247, 6.102], [5.031, 0.62, 6.055], [8.786, 10.09, 6.492], [9.606, 8.383, 14.889], [5.404, 8.367, 10.613], [3.647, 9.059, 12.361], [1.553, 7.498, 8.996], [9.752, 8.802, 6.229], [9.444, 0.815, 5.64], [1.853, 4.984, 5.663], [2.326, 1.769, 10.84], [10.299, 6.06, 11.116], [5.092, 8.377, 12.198], [1.159, 9.356, 12.056], [1.125, 1.676, 9.793], [8.127, 1.537, 11.351], [5.547, 2.662, 10.61], [0.121, 3.906, 9.233], [8.699, 10.322, 8.107], [7.558, 8.314, 9.299], [5.322, 3.745, 13.091], [4.34, 1.375, 12.839], [0.394, 6.71, 9.752], [9.64, 9.38, 10.499], [2.088, 3.343, 7.597], [0.817, 5.259, 12.055], [8.364, 9.707, 9.553], [4.57, 3.075, 9.362], [8.492, 2.705, 10.301], [6.992, 1.858, 12.494], [5.295, 6.881, 6.628], [3.548, 9.683, 17.654], [7.836, 0.588, 23.715], [7.508, 9.338, 21.902], [2.964, 6.121, 18.952], [9.036, 0.727, 14.294], [3.107, 7.066, 17.138], [10.277, 0.593, 23.664], [4.979, 9.344, 21.706], [2.15, 1.199, 17.581], [10.227, 5.984, 19.655], [1.145, 4.088, 22.191], [2.585, 4.086, 23.717], [5.026, 7.592, 23.664], [8.982, 5.838, 23.291], [0.921, 4.315, 20.12], [7.836, 4.088, 23.719], [2.258, 2.338, 21.903], [10.236, 4.415, 16.932], [5.004, 6.765, 16.331], [3.781, 0.761, 19.303], [2.638, 1.392, 14.025], [6.368, 0.342, 20.131], [2.586, 0.587, 23.717], [0.042, 2.641, 17.789], [6.978, 10.38, 14.93], [1.087, 0.594, 20.06], [7.508, 2.339, 21.904], [3.73, 5.837, 23.292], [3.731, 9.336, 23.29], [6.395, 4.089, 22.192], [9.07, 0.019, 18.453], [6.777, 5.847, 19.085], [10.493, 0.767, 16.938], [2.258, 9.338, 21.902], [3.773, 7.733, 19.697], [6.402, 9.39, 18.09], [5.814, 2.054, 17.785], [2.779, 10.15, 14.967], [8.666, 5.168, 18.732], [6.273, 4.114, 20.001], [3.414, 2.989, 14.875], [2.983, 0.286, 10.609], [5.019, 2.577, 19.456], [1.145, 0.588, 22.191], [8.982, 2.338, 23.292], [10.277, 4.093, 23.661], [10.231, 2.345, 21.707], [8.656, 1.632, 16.087], [7.836, 7.588, 23.716], [1.146, 7.588, 22.189], [8.981, 9.338, 23.291], [2.586, 7.586, 23.715], [10.23, 9.347, 21.705], [10.229, 5.847, 21.705], [7.83, 9.395, 19.545], [1.261, 7.376, 20.004], [0.441, 1.17, 14.925], [2.28, 8.656, 16.068], [2.258, 5.836, 21.902], [4.796, 9.379, 19.476], [6.395, 7.588, 22.191], [0.871, 4.412, 15.407], [6.395, 0.587, 22.19], [9.442, 9.717, 15.768], [7.508, 5.837, 21.905], [10.277, 7.593, 23.662], [0.879, 5.706, 17.979], [3.731, 2.337, 23.293], [4.98, 2.344, 21.708], [5.026, 4.092, 23.664], [5.027, 0.589, 23.663], [4.979, 5.846, 21.707], [3.262, 7.284, 14.612], [9.215, 7.88, 19.449], [8.694, 5.203, 15.958], [6.237, 9.281, 14.51], [1.591, 2.506, 19.312], [8.041, 6.355, 16.062], [6.992, 0.642, 16.939], [3.406, 3.74, 19.151], [0.901, 9.367, 17.346], [3.251, 5.263, 13.485], [1.166, 5.731, 13.974], [3.117, 0.409, 18.096], [7.016, 6.532, 16.991], [5.612, 8.431, 15.375], [3.806, 6.566, 13.601], [8.374, 7.4, 15.192], [0.434, 9.251, 19.42], [5.03, 5.118, 15.32], [4.951, 5.842, 18.232], [6.531, 7.693, 20.015]]}, "structure_after_r2SCAN": {"cell_angstrom": [10.5, 10.5, 29.0], "elements": "O Si O Si O O O Si Si Si Si O O O O O O O Si O O O O O O O O Si Si O O O Si Si Si Si O O O O O Si O Si Si O O Si O O O Si Si Si O O Si O O O O O O O O O O Si Si O O Si O O O Hf Hf O O O O Hf Hf O O Hf O O O Hf Hf O Hf O O O O O O Hf Hf Hf O Hf Hf O O O O O O O O O Hf Hf Hf O O O O Hf Hf O O O Hf O O Hf O Hf Hf O Hf O O O O Hf O O O O O O O B In B In O O O In B O O B O In O O O", "tags": "00011100100010000111001100100010110000110000111000011111110011111011111012211122112222122111112111222211121111111112222122222211112121212212222211111111111111111111", "positions_angstrom": [[5.39, 8.342, 5.914], [2.246, 3.444, 5.998], [2.34, 6.485, 7.982], [2.66, 9.346, 11.151], [9.017, 5.222, 10.694], [6.327, 9.26, 13.006], [1.194, 2.421, 5.281], [0.856, 8.887, 6.497], [8.962, 4.076, 9.543], [4.861, 2.137, 6.613], [2.404, 6.354, 6.353], [0.125, 1.775, 7.606], [9.845, 7.344, 12.042], [1.341, 10.381, 6.059], [5.27, 7.155, 8.23], [6.27, 3.005, 6.625], [5.158, 4.375, 8.473], [3.272, 3.068, 10.245], [10.209, 8.901, 11.853], [5.085, 6.944, 12.746], [3.773, 2.955, 5.706], [7.704, 4.504, 8.509], [9.549, 1.212, 12.165], [1.953, 1.944, 12.31], [3.962, 6.274, 5.985], [1.108, 8.76, 8.094], [2.592, 8.13, 10.082], [6.443, 4.4, 7.478], [5.823, 9.786, 6.528], [7.312, 9.922, 5.939], [7.628, 0.248, 10.454], [1.628, 7.661, 5.758], [4.567, 4.239, 14.138], [5.672, 2.406, 12.151], [0.986, 2.712, 8.586], [5.941, 8.342, 9.086], [6.418, 5.698, 6.486], [5.719, 9.681, 8.157], [9.593, 9.38, 13.328], [0.834, 7.886, 14.859], [4.353, 1.982, 8.164], [0.433, 1.247, 6.102], [5.031, 0.62, 6.055], [8.786, 10.09, 6.492], [9.868, 8.582, 14.8], [5.419, 8.434, 10.586], [3.714, 9.051, 12.329], [1.553, 7.498, 8.996], [9.752, 8.802, 6.229], [9.444, 0.815, 5.64], [1.853, 4.984, 5.663], [2.438, 1.758, 10.807], [10.326, 6.078, 11.118], [5.202, 8.468, 12.174], [1.247, 9.341, 11.959], [1.213, 1.695, 9.785], [8.261, 1.523, 11.247], [5.693, 2.669, 10.523], [0.121, 3.906, 9.233], [8.699, 10.322, 8.107], [7.565, 8.285, 9.278], [5.601, 3.794, 12.995], [4.546, 1.432, 12.736], [0.368, 6.735, 9.731], [9.715, 9.356, 10.406], [2.088, 3.343, 7.597], [0.942, 5.382, 12.021], [8.392, 9.665, 9.53], [4.633, 3.069, 9.351], [8.531, 2.66, 10.154], [7.196, 1.903, 12.418], [5.295, 6.881, 6.628], [3.945, 9.873, 17.471], [8.453, 0.948, 23.396], [8.125, 9.698, 21.582], [3.432, 6.339, 18.904], [9.386, 0.894, 14.125], [3.495, 7.226, 17.027], [10.894, 0.953, 23.345], [5.596, 9.705, 21.386], [2.63, 1.445, 17.292], [10.689, 6.363, 19.315], [1.762, 4.448, 21.871], [3.202, 4.447, 23.398], [5.643, 7.953, 23.344], [9.598, 6.198, 22.971], [1.671, 4.808, 19.761], [8.453, 4.448, 23.4], [2.875, 2.698, 21.583], [10.474, 4.598, 16.719], [5.349, 6.876, 16.207], [4.345, 1.052, 18.973], [2.896, 1.49, 13.971], [6.928, 0.737, 19.809], [3.203, 0.947, 23.397], [0.479, 2.879, 17.62], [7.239, 10.521, 14.753], [1.696, 0.94, 19.777], [8.125, 2.7, 21.584], [4.347, 6.198, 22.972], [4.348, 9.697, 22.971], [7.012, 4.45, 21.872], [9.645, 0.341, 18.306], [7.228, 6.148, 18.887], [10.913, 1.018, 16.754], [2.875, 9.698, 21.583], [4.309, 7.994, 19.532], [6.898, 9.711, 17.808], [6.294, 2.459, 17.436], [3.149, 10.232, 14.816], [9.104, 5.46, 18.516], [6.835, 4.382, 19.732], [3.734, 3.066, 14.822], [3.087, 0.273, 10.544], [5.578, 2.844, 19.171], [1.761, 0.948, 21.872], [9.599, 2.699, 22.973], [10.894, 4.454, 23.342], [10.848, 2.705, 21.387], [9.047, 1.88, 15.878], [8.453, 7.948, 23.397], [1.762, 7.948, 21.869], [9.598, 9.698, 22.972], [3.202, 7.947, 23.395], [10.846, 9.708, 21.386], [10.846, 6.207, 21.386], [8.324, 9.741, 19.252], [1.789, 7.699, 19.68], [0.8, 1.287, 14.728], [2.628, 8.773, 15.926], [2.875, 6.197, 21.583], [5.289, 9.63, 19.205], [7.012, 7.948, 21.871], [1.086, 4.485, 15.18], [7.012, 0.948, 21.871], [9.726, 9.927, 15.664], [8.125, 6.198, 21.585], [10.894, 7.953, 23.342], [1.104, 5.995, 17.584], [4.348, 2.697, 22.973], [5.597, 2.704, 21.389], [5.643, 4.452, 23.344], [5.643, 0.95, 23.343], [5.596, 6.207, 21.388], [3.337, 7.276, 14.427], [9.714, 8.213, 19.201], [8.912, 5.315, 15.701], [6.441, 9.448, 14.381], [2.136, 2.851, 18.987], [8.338, 6.499, 15.851], [7.311, 0.947, 16.631], [3.968, 3.992, 18.908], [1.3, 9.63, 17.12], [3.515, 5.266, 13.33], [1.452, 5.943, 13.891], [3.588, 0.651, 17.833], [7.358, 6.716, 16.822], [5.804, 8.591, 15.251], [4.022, 6.571, 13.487], [8.656, 7.574, 15.045], [0.94, 9.604, 19.19], [5.302, 5.244, 15.174], [5.378, 6.072, 18.121], [7.034, 8.053, 19.727]]}, "run_times": ["melt and quench of 2 cells with the learned potential PET-MAD, 64 runs (164 atoms): 2,041 to 6,182 s each on 4 vCPUs (AMD EPYC, Intel Xeon).", "r²SCAN relaxation, 128 runs (164 atoms): 115 to 1,090 s each on 16 vCPUs (AMD EPYC, Intel Xeon).", "HSE06 single point, 4 runs (164 atoms): 442 to 849 s each on 16 vCPUs (AMD EPYC, Intel Xeon)."]}